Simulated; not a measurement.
{"formula": "Cs2NaSbBr6", "space_group": "Fm-3m", "property": "Bader charges", "method": {"name": "r²SCAN+rVV10, with Bader's analysis of the density", "program": "our DFT code", "known_error": "In our tests on over 100 crystals, our DFT code's and VASP's mean charges of an element differed by 0.01 e in the median, and by about 0.3 e at most, in perchlorates, where our DFT code's match a calculation with all the electrons."}, "notes": ["A Bader charge is not an oxidation state: in a salt it's usually smaller, and in an alloy it also counts how the atoms share the space.", "Our own script averages the atoms' charges, and gives any maximum of the density on a bond between two like atoms of a non-metal or metalloid to those atoms.", "The values leave out spin–orbit coupling.", "The remaining notes are on the crystal's structure and ground state.", "The gap of a halide in r²SCAN+rVV10 is typically 25 to 35% too narrow, by our tests."], "values": {"mean_charges_e": {"Cs": 0.87, "Na": 0.86, "Sb": 1.47, "Br": -0.68}, "mean_basin_volumes_Å3": {"Cs": 41.2, "Na": 8.9, "Sb": 19.5, "Br": 40.7}}, "structure": {"cell": {"a": 11.242}, "sites": [["Cs", "8c", 0.25, 0.25, 0.25], ["Na", "4a", 0, 0, 0], ["Sb", "4b", 0.5, 0.5, 0.5], ["Br", "24e", 0.2526, 0, 0]], "relaxed_in": "r²SCAN+rVV10", "starting_structure": "a calculated one from the Materials Project"}, "ground_state": {"method": "r²SCAN+rVV10", "program": "our DFT code", "energy_above_hull_meV_per_atom": 15, "magnetic_order": "none"}, "run_times": {"this_property": ["Our DFT code, r²SCAN+rVV10 single point with Bader charges (10 atoms, 5×5×5 k-mesh): 14 s on 4 vCPUs (AMD EPYC)."]}}